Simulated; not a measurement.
{"formula": "MoIr", "space_group": "Pmma", "property": "orbital make-up of the electronic states", "method": {"name": "r²SCAN, with Löwdin's projections of the states", "program": "our DFT code", "known_error": "In our tests on 61 crystals, our DFT code and VASP agreed within 0.05 eV on a centre and 1 point on a share nine times in ten, but another choice of orbitals often changes a share by 10 to 60% of itself, and typically moves a centre by 0.1 eV, or by 0.3 for an early metal's d and 0.7 for a metal's p."}, "notes": ["Our DFT code projects the states on free atoms' orbitals, made orthogonal by Löwdin's method, and our own script averages over energy, so counts and shares are approximate.", "A shell's centre is the mean energy of the middle 80% of its filled states, over all its element's atoms, and its marks are the means around their 10% and 90% points. Its count includes its share of the bonds, so a formally empty shell has one too.", "Energies are from the Fermi level, and states are counted down to −12 eV, or −17 for Mo 4d. A shell may have gaps between its marks, so its centre is a mean and needn't be a level. Weight in a distant band can pull a mark far out, and the centre too.", "Densities of states are of both spins, and are converged to about 5%, except beside narrow peaks and in dips. Those at the Fermi level are averaged over about 0.1 eV, so beside a steep edge they take in its tail.", "The rest of the states lies in shells that aren't named, such as most elements' outer s, or in no orbital, as between the atoms. Most metals' empty p shells aren't projected on, so their neighbours' counts and shares take in part of that weight.", "These states are calculated without spin–orbit coupling, which would split Ir 5d."], "structure": {"cell": {"a": 4.43, "b": 2.76, "c": 4.819}, "sites": [["Mo", "2e", 0.25, 0, 0.1707], ["Ir", "2f", 0.25, 0.5, 0.6756]], "relaxed_in": "r²SCAN", "starting_structure": "a measured one from the Crystallography Open Database"}, "values": {"filled_shells": {"Mo 4d": {"electrons_per_atom": 5.2, "centre_eV": -2.78, "lower_mark_eV": -5.8, "upper_mark_eV": -0.5}, "Ir 5d": {"electrons_per_atom": 7.8, "centre_eV": -3.47, "lower_mark_eV": -5.7, "upper_mark_eV": -1.1}}, "states_at_the_fermi_level_per_eV_per_atom": 0.65, "mean_states_per_eV_per_atom_in_ranges_from_the_fermi_level": {"−1.5 to 0 eV": 1.07, "−0.3 to 0 eV": 0.76, "0 to 0.3 eV": 0.56, "0 to 1.5 eV": 0.55}, "shares_at_the_fermi_level_percent": {"Mo 4d": 55, "Ir 5d": 32, "the rest": 12}, "states_at_the_fermi_level_per_eV_per_atom_of_its_element": {"Mo 4d": 0.71, "Ir 5d": 0.42}}, "ground_state": {"method": "r²SCAN", "program": "our DFT code", "energy_above_hull_meV_per_atom": 0, "magnetic_order": "none"}, "notes_on_the_results": {"notes": ["Within 1.5 eV of the Fermi level the density of states, per eV and atom and averaged over about 0.1 eV, is highest (1.30) at −1.20 eV. Within 1.5 eV of the Fermi level it is lowest (0.43) at +0.65 eV."]}, "run_times": {"this_property": ["Our DFT code, r²SCAN single point with density of states (4 atoms, 832 k-points, 5,040-point k-mesh for the density of states): 44 s on 4 vCPUs (AMD EPYC)."]}}